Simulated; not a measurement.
{"formula": "Sc3Zn3In2", "space_group": "Cmcm", "property": "electric field gradients and quadrupole couplings", "method": {"name": "r²SCAN", "program": "dft", "known_error": "In our tests on 74 crystals, none a known magnet or with a U, 83 quadrupole couplings lay typically 10% from the measured ones, but small ones can be far off, and in four salts with nearly degenerate d orbitals Fe's Mössbauer splittings were mostly 1.6 to 3 times too large."}, "notes": ["The gradients are for atoms at rest. Vzz is the tensor's principal value of largest size. A coupling is the size of eQVzz/h, for the isotope's tabulated quadrupole moment Q (Stone, IAEA, INDC(NDS)-0833, 2021). A site's number counts its element's sites in the structure's order.", "Spin–orbit coupling is left out, which can move the gradients at and beside In. In our tests it moved some heavy elements' by next to nothing, and Bi's in Bi₂Se₃ by over half.", "The gradients are those of the magnetic state, whose order, uneven filling of the orbitals or slight distortion can give a site a gradient or an asymmetry that the structure's symmetry forbids. Where it makes a site's atoms differ, the largest is given. An NQR line leaves out the hyperfine field of that order, which would split it."], "caution": "Some of these results are doubtful; see the notes after them.", "structure": {"cell": {"a": 4.258, "b": 10.801, "c": 13.922}, "sites": [["Sc", "4c", 0, 0.1503, 0.25], ["Sc", "8f", 0, 0.4327, 0.118], ["Zn", "4c", 0, 0.8757, 0.25], ["Zn", "8f", 0, 0.0947, 0.0443], ["In", "8f", 0, 0.2802, 0.5963]], "relaxed_in": "r²SCAN", "starting_structure": "a calculated one from the Alexandria database"}, "values": {"sites": {"Sc1": {"Vzz_1e21_V_per_m2": 2.43, "asymmetry": 0.48, "isotope": "45Sc", "quadrupole_coupling_size_MHz": 12.9, "highest_NQR_line_MHz": 2.71}, "Sc2": {"Vzz_1e21_V_per_m2": 1.9, "asymmetry": 0.82, "isotope": "45Sc", "quadrupole_coupling_size_MHz": 10.1, "highest_NQR_line_MHz": 2.01}, "Zn1": {"Vzz_1e21_V_per_m2": 3.03, "asymmetry": 0.63, "isotope": "67Zn", "quadrupole_coupling_size_MHz": 8.94, "highest_NQR_line_MHz": 2.51}, "Zn2": {"Vzz_1e21_V_per_m2": 2.61, "asymmetry": 0.28, "isotope": "67Zn", "quadrupole_coupling_size_MHz": 7.71, "highest_NQR_line_MHz": 2.28}, "In": {"Vzz_1e21_V_per_m2": 8.59, "asymmetry": 0.49, "Vzz_axis": "at 81° to its shortest bond (to Zn)", "isotope": "115In", "quadrupole_coupling_size_MHz": 160, "highest_NQR_line_MHz": 26.2}}}, "ground_state": {"method": "r²SCAN", "program": "dft", "energy_above_hull_meV_per_atom": 91, "magnetic_order": "ferromagnetic", "kind_of_order_is_decided_in_this_method": false}, "notes_on_the_results": {"notes": ["By Löwdin's projections, In's p orbital along the axis of Vzz holds 0.96 electrons, and the two across it 1.10 each on average. These counts move charge from anions to cations, so they compare only between sites with like neighbours, and to about 0.03 electron. In our tests an imbalance of under 0.2 electron followed the gradient poorly.", "At Sc1, Sc2, Zn1 and Zn2, a coarser mesh of k-points may change the gradient by up to a quarter, or by 0.04 × 10²¹ V/m² where it is small.", "Where the asymmetry is near 1, Vzz's sign and axis say little.", "The remaining notes are on the crystal's structure and ground state.", "The magnetic order is undecided, since the lowest states are too close to rank with confidence. DFT often gives a metal weak moments that the real one lacks, so this one's may not be real."]}, "run_times": {"this_property": ["r²SCAN single point with electric field gradients, 2 runs (16 atoms, spin-polarised): 64 s (288 k-points) and 2.1 min (648 k-points) on 16 vCPUs (Intel Xeon).", "r²SCAN single point (16 atoms, 288 k-points, spin-polarised): 89 s on 16 vCPUs (Intel Xeon).", "Together these used 75 vCPU-minutes."]}}